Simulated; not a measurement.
{"subject": "Segregation of Pd to the coincidence interface of Rh(111) with O-terminated α-quartz SiO2(0001)", "series": ["Guests at the coincidence interface of Rh(111) with O-terminated α-quartz SiO2(0001), in which the guest changes", "Pd at the interfaces of Rh (fcc), in which the other material or the faces that meet changes"], "method": "Plane-wave PAW r²SCAN, at a cutoff of 540 eV, with no spin–orbit coupling, zero-point energy or entropy. The periodic cell has 160 sites and one guest for every 0.81 nm² of the interface, 9.7 Å from its images. Its size is fixed, and its second interface, whose atoms are held, is 14.8 Å away across the Rh. The learned potential PET-MAD proposed forms at the interface from 41 starts. r²SCAN relaxed 7 of those forms, mostly the likeliest to be lowest. The perfect crystal, in a cell of 108 sites, was searched likewise. The starts had the guest both on sites and in holes, and an atom that it replaces goes to the perfect crystal. A guest beside a vacancy wasn't tried, and a large one may lie lower there. Nor was it tried on the sites of the SiO2 or inside that, where it may lie lower. Relaxations ran to 0.015 eV/Å, looser than the program's default, on 6 k-points with a Gaussian smearing of 0.25 eV. Each energy is a single point on 28 k-points, at a smearing of 0.15 eV, with a search for lower electronic states, extrapolated to no smearing. In those the program solves a few k-points and interpolates to the rest, which isn't its default, and the search's trials take a coarser mesh. The other cells' meshes are about as dense. The other methods are such single points on r²SCAN's lowest structures, scaled to their own volume of Rh: PBEsol (510 eV, lengths × 0.9943) and RPBE (510 eV, lengths × 1.0142). Neighbours are an element's atoms up to 1.25 times as far as its nearest. A segregation energy is a form's energy less that of the guest's lowest form in the perfect crystal, so a negative one means that the interface binds it. Whether the guest would dissolve or precipitate isn't tested.", "known_errors": "In our tests on 6 cases at interfaces, twice the area moved the lowest segregation energy by 0.04 eV on average (8% of the mean size, and at most 0.11 eV), and the change in the work of separation by 0.07 eV on average (8% of the mean size, and at most 0.18 eV). Harder searches on other potentials found a form over 0.05 eV lower, in the bulk or at the interface, in none of 20 random cases, and on the faces in 4 of 20. None of those tests had a compound wire or SiO2. ", "lab_check": "Too few measurements could be compared to pass or fail our segregation energies at interfaces. Against the only one, a loosely measured enthalpy at Al's interface with Al₂O₃, r²SCAN bound the guest too weakly, by 57% of the measured size.", "clean_interface": {"method": "r²SCAN", "surface_cells_of_wire_and_partner": [13, 4], "angle_between_their_shortest_lattice_vectors_deg": 13.9, "wire_strain_percent": 0, "partner_principal_strains_percent": [-1.5, -1.5], "wire_thickness_A": 14.8, "partner_thickness_A": 11.1, "wire_atoms_in_a_full_layer": 13, "wire_atoms_added_at_the_interface": 1, "wires_outer_layers": [{"atoms": 1, "spacing_from_the_partners_first_layer_A": -0.61}, {"atoms": 13, "spacing_from_the_partners_first_layer_A": 1.71}], "pairs_across_the_interface": {"Rh-O": {"shortest_A": 1.97, "within_2.5_A": {"pairs_per_nm2": 20.9, "mean_A": 2.13}}, "Rh-Si": {"shortest_A": 2.73, "within_3.04_A": {"pairs_per_nm2": 3.7, "mean_A": 2.9}}}, "parted_face": "The faces keep the interface's own arrangement or number of atoms, so they aren't both perfect.", "work_of_adhesion_against_a_perfect_face_J_m2": 3.69, "work_of_parting_one_layer_within_the_wire_J_m2": 4.72, "bonds_that_the_partners_bare_face_formed_A": {"O-O": [1.61, 1.61, 1.61, 1.61]}, "found_by": "learned potentials' searches over translations and the number of the wire's atoms, with the lowest forms relaxed in r²SCAN. The orientation and termination were chosen, and the interface was kept sharp."}, "in_the_perfect_crystal": [{"form": "in place of Rh", "r²SCAN": {"site_without_the_guest": {"neighbours": "12 Rh at a mean 2.69 Å", "Voronoi_volume_A3": 13.7}, "guest_to_neighbours_A": {"Rh": [2.71, 2.71, 2.71, 2.71, 2.71, 2.71, 2.71, 2.71, 2.71, 2.71, 2.71, 2.71]}, "guest_Voronoi_volume_A3": 14.0, "largest_move_of_the_host_A": 0.02, "guest_Bader_charge_e": -0.09, "guest_Hirshfeld_moment_muB": 0.0}, "PBEsol": {"guest_Hirshfeld_moment_muB": 0.0}, "RPBE": {"guest_Hirshfeld_moment_muB": 0.0}}], "at_the_interface": [{"form": "in place of Rh, 0.9 Å from the plane (the roomiest site)", "such_places_per_nm2": 1.23, "r²SCAN": {"site_without_the_guest": {"neighbours": "1 O at a mean 2.27 Å and 9 Rh at a mean 2.69 Å", "Voronoi_volume_A3": 14.9}, "guest_to_neighbours_A": {"Rh": [2.69, 2.69, 2.7, 2.72, 2.73, 2.73, 2.74, 2.74, 2.75], "O": [2.95, 3.1, 3.24, 3.35], "Si": [3.33]}, "guest_Voronoi_volume_A3": 16.4, "largest_move_of_the_host_A": 0.86, "guest_Bader_charge_e": 0.01, "guest_Hirshfeld_moment_muB": 0.0, "segregation_energy_eV": -0.53}, "PBEsol": {"guest_Hirshfeld_moment_muB": 0.0}, "RPBE": {"guest_Hirshfeld_moment_muB": 0.0}}, {"form": "in place of Rh, 0.9 Å from the plane", "such_places_per_nm2": 1.23, "r²SCAN": {"site_without_the_guest": {"neighbours": "1 O at a mean 2.27 Å and 9 Rh at a mean 2.69 Å", "Voronoi_volume_A3": 14.8}, "guest_to_neighbours_A": {"O": [2.37], "Rh": [2.68, 2.69, 2.69, 2.73, 2.75, 2.75, 2.76, 2.79, 2.81]}, "guest_Voronoi_volume_A3": 15.6, "largest_move_of_the_host_A": 0.14, "guest_Bader_charge_e": 0.09, "guest_Hirshfeld_moment_muB": 0.0, "segregation_energy_eV": -0.39}}, {"form": "in place of Rh, 1.0 Å from the plane", "such_places_per_nm2": 1.23, "r²SCAN": {"site_without_the_guest": {"neighbours": "1 O at a mean 2.27 Å and 9 Rh at a mean 2.67 Å", "Voronoi_volume_A3": 14.5}, "guest_to_neighbours_A": {"O": [2.34], "Rh": [2.64, 2.66, 2.67, 2.68, 2.71, 2.71, 2.75, 2.79, 2.8]}, "guest_Voronoi_volume_A3": 15.1, "largest_move_of_the_host_A": 0.1, "guest_Bader_charge_e": 0.1, "guest_Hirshfeld_moment_muB": 0.0, "segregation_energy_eV": -0.32}}, {"form": "in place of Rh, 0.9 Å from the plane", "such_places_per_nm2": 1.23, "r²SCAN": {"site_without_the_guest": {"neighbours": "1 O at a mean 2.26 Å and 9 Rh at a mean 2.68 Å", "Voronoi_volume_A3": 13.5}, "guest_to_neighbours_A": {"O": [2.38, 2.78], "Rh": [2.65, 2.66, 2.67, 2.68, 2.7, 2.76, 2.77, 2.77, 2.79], "Si": [3.26]}, "guest_Voronoi_volume_A3": 14.2, "largest_move_of_the_host_A": 0.17, "guest_Bader_charge_e": 0.13, "guest_Hirshfeld_moment_muB": 0.0, "segregation_energy_eV": -0.29}}, {"form": "in place of Rh, 0.9 Å from the plane", "such_places_per_nm2": 1.23, "r²SCAN": {"site_without_the_guest": {"neighbours": "1 O at a mean 2.20 Å and 9 Rh at a mean 2.69 Å", "Voronoi_volume_A3": 14.3}, "guest_to_neighbours_A": {"O": [2.3], "Rh": [2.68, 2.7, 2.7, 2.71, 2.71, 2.73, 2.77, 2.77, 2.79]}, "guest_Voronoi_volume_A3": 15.0, "largest_move_of_the_host_A": 0.14, "guest_Bader_charge_e": 0.12, "guest_Hirshfeld_moment_muB": 0.0, "segregation_energy_eV": -0.28}}, {"form": "in place of Rh, 1.0 Å from the plane", "such_places_per_nm2": 1.23, "r²SCAN": {"site_without_the_guest": {"neighbours": "2 O at a mean 2.42 Å and 9 Rh at a mean 2.67 Å", "Voronoi_volume_A3": 13.4}, "guest_to_neighbours_A": {"O": [2.29, 2.6], "Rh": [2.66, 2.67, 2.68, 2.69, 2.72, 2.72, 2.73, 2.74, 2.74]}, "guest_Voronoi_volume_A3": 14.0, "largest_move_of_the_host_A": 0.16, "guest_Bader_charge_e": 0.14, "guest_Hirshfeld_moment_muB": 0.0, "segregation_energy_eV": -0.25}}, {"form": "in place of Rh, 0.7 Å from the plane (the tightest site)", "such_places_per_nm2": 1.23, "r²SCAN": {"site_without_the_guest": {"neighbours": "2 O at a mean 2.09 Å and 9 Rh at a mean 2.76 Å", "Voronoi_volume_A3": 13.0}, "guest_to_neighbours_A": {"O": [2.23, 2.23], "Rh": [2.66, 2.71, 2.72, 2.75, 2.77, 2.78, 2.78, 2.8, 2.81]}, "guest_Voronoi_volume_A3": 13.6, "largest_move_of_the_host_A": 0.14, "guest_Bader_charge_e": 0.24, "guest_Hirshfeld_moment_muB": 0.0, "segregation_energy_eV": -0.02}}], "lowest_form": {"segregation_energy_eV": {"r²SCAN": -0.53, "PBEsol": -0.51, "RPBE": -0.54}, "agreement": "The methods agree on the sign. In r²SCAN, PBEsol and RPBE the interface binds the guest. They span 0.03 eV, or 6% of the largest."}, "cohesion": {"method": "The cell is parted between its two materials by 13 Å of vacuum, with a dipole correction, and relaxed. The change in the work of separation is the guest's energy on the faces less that in its lowest form at the interface (Rice and Wang's measure), so a positive one strengthens it and a negative one embrittles it. This is ideal brittle parting, with no plasticity, and it matters only as far as the guest gathers there. r²SCAN relaxed 3 of the potential's forms on the faces. The two materials stay joined at the cell's second interface.", "lab_check": "This sort missed its lab check, of the sign of a guest's effect on adhesion. With the guest in the lowest form that counted on either face, r²SCAN (in some cases r²SCAN+rVV10) had the right sign in 12 of 13 cases where it lowers a measured adhesion, and in 6 of 11 where it raises one (3 of 11 before we found values on oxides' faces unsound, and stopped counting them). With the guest kept on the wire's face those were 9 of 13 and 9 of 11. Most of the measurements are loose, and a bare face can be far more reactive than a real one.", "doubts": ["The bare oxygen-rich face is far more reactive than a real one, and the lowest way of pairing its oxygens wasn't searched for.", "Some of these results are doubtful; see the notes after them."], "with_the_guest_on_the_face_of_the_wire": {"form": "in place of Rh, 0.2 Å beyond the outermost plane of the face of Rh, which is only of adatoms", "r²SCAN": {"site_without_the_guest": {"neighbours": "3 Rh at a mean 2.45 Å"}, "guest_to_neighbours_A": {"Rh": [2.57, 2.58, 2.58]}, "largest_move_of_the_host_A": 0.08, "guest_Bader_charge_e": -0.03, "guest_Hirshfeld_moment_muB": 0.03, "change_in_work_function_eV": 0.09, "segregation_energy_eV": -1.05}, "PBEsol": {"guest_Hirshfeld_moment_muB": 0.0}, "RPBE": {"guest_Hirshfeld_moment_muB": 0.0}, "change_in_work_of_separation_eV_per_guest": {"r²SCAN": -0.53, "PBEsol": -0.64, "RPBE": -0.58}, "at_this_coverage": {"r²SCAN": {"J_m2": -0.1, "percent_of_the_clean_work": -2.6}}, "agreement": "The methods agree on the sign. In r²SCAN, PBEsol and RPBE it lowers the work of this parting, which may not be the easiest. They span 0.11 eV, or 17% of the largest."}, "with_the_guest_on_the_face_of_the_other_material": "No value is given. That parting may be the easier one.", "notes_on_the_results": {"doubts": ["In r²SCAN, on the faces, the cell without the guest is magnetic, which may be an artefact.", "So its faces are metastable, and the value of a guest that disturbs them is unsure by up to about 3.2 eV.", "The clean cell has one extra Rh atom in a pocket of the oxide, which the cut leaves as a loosely bound adatom. "]}}, "structure": {"about": "The lowest form at the interface, relaxed in r²SCAN, in Å, from the guest outwards. The interface is normal to z.", "cell": [[9.406, 2.327, 0.0], [-6.718, 6.982, 0.0], [1.248, 0.172, 25.909]], "atoms": "Pd 0.00 0.00 0.00; Rh 1.36 -2.32 -0.02; Rh -1.36 -2.32 -0.06; Rh 2.69 -0.04 -0.20; Rh 1.32 0.76 -2.25; Rh -0.03 -1.58 -2.22; Rh -1.36 2.37 -0.07; Rh -2.74 0.01 -0.08; Rh 1.32 2.40 0.11; Rh -1.38 0.76 -2.26; O -0.06 2.42 1.68; O -1.15 -2.18 1.88; O -2.64 0.09 1.87; Si -1.68 -0.90 2.73; O -0.43 -0.04 3.32; O 1.83 -2.40 2.16; Rh 0.00 3.08 -2.20; O 2.75 2.06 1.63; Rh 2.64 -1.57 -2.30; Rh -2.71 -1.58 -2.21; O 2.15 0.14 3.55; O 3.90 -0.23 1.62; Si 3.24 0.91 2.65; Si 0.77 -0.14 4.37; Si -0.03 3.69 2.72; Rh 2.63 3.09 -2.24; Rh 3.99 -2.37 -0.21; Rh -4.02 2.32 -0.16; Rh -2.69 3.05 -2.25; Rh -1.37 -3.90 -2.17; Rh 4.01 0.78 -2.31; Rh 1.29 -0.78 -4.44; Rh 1.32 -3.89 -2.28; Rh -0.04 1.55 -4.44; Rh -4.07 0.74 -2.25; Rh -1.38 -0.78 -4.45; Rh 3.87 -2.11 2.23; O -2.49 -1.47 4.02; O -0.78 3.22 4.09; Rh 5.32 0.04 -0.12; Rh 2.64 1.55 -4.44; Rh -0.04 -3.11 -4.42; O 0.72 -1.58 5.12; Rh -5.41 0.00 -0.15; Rh -2.71 1.54 -4.44; O 1.43 4.19 3.17; O -3.21 3.05 3.22; O 0.68 0.97 5.53; O -5.15 2.03 1.52; O 4.39 1.49 3.60; Si -2.28 2.97 4.60; O -2.47 1.51 5.21; Rh 1.31 3.87 -4.40; Rh 4.00 -0.79 -4.44; Rh 5.36 -1.57 -2.30; Rh 2.66 -3.12 -4.45; Rh -2.71 -3.10 -4.45; Rh -4.06 -0.78 -4.44; Rh -1.37 3.88 -4.47; Si -3.95 -1.42 4.66; Si -4.82 3.05 2.73; O 2.31 3.06 5.35; O 5.92 -2.03 2.03; Rh -0.04 -0.01 -6.64; O -0.88 -3.69 5.46; Si -0.13 -2.45 6.20; Si 1.40 2.16 6.35; Rh 6.64 -2.23 -0.04; Rh -6.70 2.38 -0.07; O 4.99 -0.58 5.07; Rh 2.65 -0.01 -6.64; Rh 1.30 2.32 -6.64; Rh 1.30 -2.34 -6.64; Rh -1.38 -2.34 -6.64; Rh -1.38 2.32 -6.65; Rh -5.41 1.55 -4.47; Rh -2.73 -0.02 -6.65; O -3.97 -0.49 5.98; O -1.31 -1.61 6.92; Si -3.29 0.88 6.47; O -5.61 2.55 4.03; O 4.03 -2.88 5.68; O 0.23 3.01 7.04; Si 4.55 -1.48 6.34; O 3.36 -0.78 7.17; O 0.87 -2.95 7.35; O 2.38 1.62 7.50; O -2.29 0.65 7.71; Rh 3.99 -2.34 -6.64; Rh -4.08 2.31 -6.64; Si -1.50 -0.68 8.22; O -4.43 1.92 6.88; Rh 5.33 -0.01 -6.64; Rh -5.42 -0.01 -6.64; Si -7.09 2.10 4.50; O -0.03 -0.36 8.77; Si 3.17 0.43 8.24; Rh 1.30 0.76 -8.85; Rh -1.39 0.76 -8.84; Rh -0.04 -1.57 -8.85; Si -0.14 4.13 8.14; Rh 2.65 -1.57 -8.82; Rh -0.05 3.10 -8.84; Rh -2.74 -1.57 -8.86; O 5.81 -1.68 7.33; Rh 6.69 -2.33 -6.64; Rh 3.99 0.76 -8.83; Rh -1.39 -3.90 -8.81; Rh -2.75 3.08 -8.83; Rh -6.76 2.32 -6.63; Rh -4.07 0.75 -8.84; Rh 1.29 -3.88 -8.87; O -2.33 -1.33 9.44; O 2.37 -0.03 9.56; Si -4.92 2.91 8.05; O 3.04 -3.36 8.79; O 4.61 0.95 8.71; O -1.13 3.52 9.25; Si 0.88 -0.34 10.10; Rh 5.32 -1.58 -8.85; Si -3.85 -1.18 10.00; Si -2.57 3.49 9.95; O -5.71 2.02 9.12; Si 2.34 4.17 9.96; Rh -0.04 1.56 -10.99; Rh -1.39 -0.80 -11.00; O 1.01 -1.73 10.98; Rh -6.76 0.76 -8.85; O 0.16 0.72 11.14; Rh 1.31 -0.78 -11.06; O 2.17 2.73 10.64; O -2.62 2.15 10.84; Rh -2.76 1.55 -11.00; Rh -0.04 -3.10 -11.05; Rh 2.63 1.55 -11.07; O -4.21 0.18 10.77; Rh 3.98 -0.79 -10.99; Rh 1.28 3.87 -10.99; Rh 2.60 -3.11 -11.05; Rh -2.73 -3.09 -11.06; Rh -1.41 3.87 -11.08; Rh -4.08 -0.77 -11.07; O 3.98 -2.22 10.98; O -0.28 -4.06 11.21; O 7.88 -2.34 8.93; O 5.35 -0.04 11.11; Rh -5.46 1.55 -11.06; Rh -1.46 0.15 12.72; Rh -0.17 -2.13 12.71; Rh 1.23 0.22 12.83; Rh 2.53 -2.19 12.45; Rh -0.14 2.49 12.74; Rh 2.51 2.50 12.63; Rh -2.84 -2.19 12.73; Rh -2.86 2.41 12.76; Rh 3.92 0.16 12.71; Rh -4.20 0.18 12.72; Rh 5.19 -2.24 12.71; Rh -5.58 2.47 12.73; Rh 7.85 -2.17 12.75"}, "run_times": ["relaxations with the learned potential PET-MAD, which propose the guest's sites, 3 runs (108 to 160 atoms): 128 to 1,399 s each on 16 vCPUs (AMD EPYC).", "r²SCAN relaxation, 3 runs (108 to 109 atoms): 141 to 325 s each on 8 vCPUs (AMD EPYC, AMD EPYC 9755).", "r²SCAN single point, with a search for lower electronic states, in the DFT code, 4 runs (108 to 160 atoms): 40 to 172 s each on one H100.", "r²SCAN single point, with a search for lower electronic states, in the DFT code, 8 runs (108 to 160 atoms): 1,117 to 2,152 s each on 16 vCPUs (AMD EPYC, Intel Xeon).", "PBEsol stresses of the perfect crystal, for its lattice, in the DFT code (1 atoms): 6 s on 16 vCPUs (AMD EPYC).", "PBEsol single point, with a search for lower electronic states, in the DFT code, 2 runs (108 to 160 atoms): 238 to 1,460 s each on 16 vCPUs (AMD EPYC, Intel Xeon).", "PBEsol single point, with a search for lower electronic states, in the DFT code, 3 runs (108 to 160 atoms): 26 to 40 s each on one H200.", "RPBE stresses of the perfect crystal, for its lattice, in the DFT code (1 atoms): 5 s on 16 vCPUs (AMD EPYC).", "RPBE single point, with a search for lower electronic states, in the DFT code, 2 runs (108 to 160 atoms): 446 to 1,633 s each on 16 vCPUs (Intel Xeon).", "RPBE single point, with a search for lower electronic states, in the DFT code, 5 runs (108 to 160 atoms): 22 to 94 s each on one H100.", "r²SCAN relaxation, 2 runs (160 atoms): 19 to 65 s each on one H100.", "r²SCAN relaxation, 8 runs (160 atoms): 279 to 459 s each on 16 vCPUs (AMD EPYC, Intel Xeon, Intel Xeon 6975P-C).", "r²SCAN single point, with a search for lower electronic states, in the DFT code (160 atoms): 61 s on one H200.", "r²SCAN relaxation (160 atoms): 48 s on one H200.", "r²SCAN relaxation, 3 runs (160 atoms): 655 to 1,634 s each on 32 vCPUs (Intel Xeon).", "PBEsol single point, with a search for lower electronic states, in the DFT code, 2 runs (160 atoms): 43 to 51 s each on one H100."]}